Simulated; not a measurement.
{"step": "Ru(C2H5)Cp(CO)* → RuCp(CO)* + C2H5*", "abbreviations": {"Cp": "cyclopentadienyl, C5H5"}, "face": "Ru(10-15)", "about": "Part of a network of reactions for the thermal atomic layer deposition of Ru on itself. The slab was cut from the crystal at rev-vdW-DF2's lattice (a = 2.711, c = 4.276 Å), and is 7.2 Å thick, with its lowest 50% of atoms held. It has narrow (0001) terraces, between steps of both close-packed sorts. In rev-vdW-DF2's tests of this slab with Cl, CO and an adatom, a finer k-mesh than the energies' moved an energy of adsorption by up to 0.01 eV (0.6%), a wider cell (where the site was the same) by 0.01 eV (0.6%), and more held layers by 0.13 eV (7.0%), where the percentages are of those energies' mean size.", "method": "Plane-wave PAW DFT in our DFT code. rev-vdW-DF2 made the structures and vibrations, from starts that learned potentials proposed, and r²SCAN+rVV10, optB88-vdW and RPBE are single points on those structures. optB88-vdW is close kin to rev-vdW-DF2, so their agreement shows little, and RPBE has no dispersion, so it binds large fragments too weakly. A star marks what is adsorbed. Each fragment is alone in its cell on a clean face, where a film that grows is crowded and rough. Energies are electronic, with no zero-point energy unless they say so. The slab is Ru100, with its lowest 50 atoms held, in a cell of 1.69 nm² by 25 Å, with a dipole correction. Its k-mesh is 2×2 shifted for structures and 2×2 shifted for energies, which are extrapolated from a Gaussian smearing of 0.2 eV. Each energy had a search for lower electronic states. rev-vdW-DF2's also tested for a magnet, and the other methods have spin only where it found one. Wavenumbers are with the slab held still, so by the reduced mass the stretch of a bond to one of its atoms is too low, by up to about half where that atom is much the lighter. Reactants and products are each at their lowest found, and apart, from runs that aren't among those timed here. Atoms count as bonded within 1.22 times the sum of their covalent radii plus 0.1 Å, and hollows of different stacking aren't told apart.", "search": "The learned potential PET-MAD began 18 scans and 40 guesses with the bonds half made, and refined the lowest, which it also tried at 24 other places. Another learned potential climbed from 32 copies of the lowest tops. A second search began from a low pose of Ru(C2H5)Cp(CO)* that DFT had relaxed. DFT tried 3 of the lowest paths, and a lower one may exist. Moves between sites and conformers are taken to be faster than the step. One calculator jumped between all these structures, which is the likely cause of any warning on its trajectory's energy.", "known_errors": ["Against 15 barriers of small molecules on Ru, Rh, Ir and NiAl, derived from measurements (three are those of functionals that match molecular beams, one of them RPBE), the mean absolute error was 0.41 eV (46% of the mean size) in rev-vdW-DF2, 0.50 (55%) in r²SCAN+rVV10, 0.35 (39%) in optB88-vdW and 0.16 (18%) in RPBE. On average rev-vdW-DF2 put the 7 from the gas 0.56 eV (77%) too low, the 5 splittings on the surface 0.29 eV (31%) too low and the 3 recombinations 0.28 eV (22%) too high. In rev-vdW-DF2, 29 differences between them of over 0.2 eV (0.87 on average) were 58% off, and 86% had the right sign. So rev-vdW-DF2 missed our pass mark (0.2 eV and 25%, with differences under 50% off and 85% right in sign). RPBE met it. Trends between faces are barely tested. No measured case had a halogen, a precursor or a large ligand, or was on Mo or a silicide.", "In all 26 whole reactions that were checked against tabulated enthalpies (of metal halides, carbonyls and RuO₄), all four methods put the way from the gaseous precursor to the film too far uphill, by a mean 1.6 to 1.9 eV a molecule (47% to 57% of the mean size). Their spread doesn't show this error, and how it's shared among the steps is unknown.", "A random 162 steps were searched again on PET-MAD alone, about three times as hard and from another seed. In rev-vdW-DF2 its top was over 0.1 eV lower (about 14% of a typical barrier) in 24, and that much higher in 11. Only 10 of the lower ones were converged saddles that lead to the products, and those were at most 0.5 eV lower.", "As a test of the program alone, VASP made r²SCAN+rVV10 single points on the same structures for 1099 steps of smaller fragments without spin. Its barriers differed from our DFT code's by a mean 0.004 eV (0.6% of their mean size), and by at most 0.03."], "outcome": "The top is a saddle that was converged on DFT's forces, with a negative curvature along its mode. DFT relaxations from its two sides gave the structures before and after it. Those could stop at 0.05 eV/Å, so either may be a shelf and no true minimum.", "top_above_the_reactants_eV": {"r²SCAN+rVV10": 0.75, "optB88-vdW": 0.63, "RPBE": 0.57}, "reaction_energy_eV": {"rev-vdW-DF2": -0.7, "r²SCAN+rVV10": -0.8, "optB88-vdW": -0.67, "RPBE": -0.83, "range": "0.16 eV, 21% of their mean size (0.13 eV without RPBE)", "signs": "agree"}, "rates": {"about": "By transition-state theory, at kT/h over the highest in free energy of the top and the two sides, with no tunnelling, diffusion or count of equivalent paths. Where two fragments meet, a constant is per site, and is to be multiplied by both coverages. The adsorbate's atoms vibrate harmonically on a rigid slab, with imaginary modes and those under 50 cm⁻¹ raised to that, which understates the entropy of what is loosely bound.", "°C": [200, 300, 400], "forward": {"rev-vdW-DF2_zero_point_change_to_the_top_eV": -0.04, "rev-vdW-DF2_prefactor_over_the_top_at_300_°C_per_s": "2.3e+13", "log10_rate_constant_per_s": {"rev-vdW-DF2": [6.7, 7.9, 8.8], "r²SCAN+rVV10": [5.7, 7.1, 8.1], "optB88-vdW": [6.9, 8.1, 9.0], "RPBE": [7.6, 8.7, 9.4], "range": [1.9, 1.6, 1.3], "range_without_RPBE": [1.2, 1.0, 0.9]}}, "backward": {"rev-vdW-DF2_zero_point_change_to_the_top_eV": -0.06, "rev-vdW-DF2_prefactor_over_the_top_at_300_°C_per_s": "3.3e+13", "log10_rate_constant_per_s": {"rev-vdW-DF2": [-0.3, 2.2, 3.9], "r²SCAN+rVV10": [-2.4, 0.4, 2.5], "optB88-vdW": [0.2, 2.6, 4.3], "RPBE": [-0.9, 1.7, 3.5], "range": [2.6, 2.2, 1.8], "range_without_RPBE": [2.6, 2.2, 1.8]}}}, "in_rev-vdW-DF2": {"apart": {"Ru(C2H5)Cp(CO)*": "Ru to 5 Ru; C to 1 Ru (×7); H to 1 Ru", "RuCp(CO)*": "Ru to 5 Ru; C to 1 Ru (×5)", "C2H5*": "C to 2 Ru; C to 1 Ru; H to 1 Ru"}, "along_the_path": {"before": {"eV_against_the_top_on_the_structures_mesh": -0.28, "parting_Ru1–C2_Å": 2.17, "bonded": "Ru to 5 Ru; C to 1 Ru (×7); H to 1 Ru"}, "top": {"eV_against_the_top_on_the_structures_mesh": 0.0, "parting_Ru1–C2_Å": 2.47, "bonded": "Ru to 5 Ru; C to 1 Ru (×7)"}, "after": {"eV_against_the_top_on_the_structures_mesh": -0.45, "parting_Ru1–C2_Å": 3.57, "bonded": "Ru to 5 Ru; C to 2 Ru; H to 1 Ru; C to 1 Ru (×6)"}}, "at_the_top": {"bonds_to_the_slab_Å": {"Ru1–Ru(s)": [2.53, 2.54, 2.65, 2.66, 2.82], "C2–Ru(s)": [2.18], "C9–Ru(s)": [2.22], "C11–Ru(s)": [2.17], "C13–Ru(s)": [2.34], "C15–Ru(s)": [2.13], "C17–Ru(s)": [2.46], "C19–Ru(s)": [2.11]}, "own_bonds_Å": {"Ru1–C2": 2.47, "C2–C5": 1.52, "C9–C11": 1.44, "C11–C13": 1.45, "C13–C15": 1.43, "Ru1–C17": 2.34, "C9–C17": 1.5, "C15–C17": 1.49, "Ru1–C19": 1.97, "C19–O20": 1.19}, "bader_charge_e": -0.75, "bader_charges_e": {"Ru1": 0.33, "C2": -0.28, "C5": 0.03, "C9": -0.12, "C11": -0.12, "C13": -0.11, "C15": -0.13, "C17": -0.2, "C19": 0.69, "O20": -1.11}, "work_function_eV": {"clean": 4.87, "with_it": 4.53}, "d_band_centre_of_the_bonded_atoms_when_clean_eV": -1.44, "largest_move_of_a_slab_atom_Å": 0.12, "wavenumbers_cm-1": "280i 50 71 77 88 115 121 142 151 155 180 199 215 236 243 280 308 353 358 377 410 536 568 710 745 749 754 791 833 844 869 892 906 981 983 1001 1029 1034 1093 1136 1172 1218 1301 1305 1318 1353 1355 1428 1433 1735 2596 2701 2899 2916 2980 3012 3078 3082 3095 3115", "structure_Å": "Ru1 0.00 0.00 0.86; C2 2.04 -0.31 2.21; H3 2.84 -1.09 2.10; H4 1.24 -0.89 2.71; C5 2.52 0.85 3.08; H6 3.35 1.39 2.62; H7 1.72 1.57 3.28; H8 2.88 0.47 4.06; C9 -1.19 -3.27 1.75; H10 -0.25 -3.74 2.04; C11 -2.49 -3.82 1.99; H12 -2.69 -4.80 2.44; C13 -3.45 -2.73 1.99; H14 -4.49 -2.84 2.30; C15 -2.75 -1.49 1.86; H16 -3.08 -0.55 2.30; C17 -1.31 -1.78 1.63; H18 -0.65 -1.22 2.36; C19 -0.37 1.82 1.51; O20 -1.03 2.44 2.29; Ru(s) 0.49 0.38 -1.59; Ru(s) -2.17 0.52 -0.86; Ru(s) -0.89 -1.87 -0.79; Ru(s) 1.09 2.30 0.07; Ru(s) 2.42 -0.10 0.07; Ru(s) -2.05 -4.10 -0.12; Ru(s) -3.46 -1.75 -0.14"}}, "notes": ["Whatever has over nine atoms other than H is in a wider cell than the rest. Each energy is taken against its own cell's clean slab."], "doubts": ["Some of these results are doubtful; see the notes after them."], "notes_on_the_results": {"doubts": ["Ru(C2H5)Cp(CO)* has a ring that lies on the slab, and holds its Ru by only one carbon, so it's well on the way to splitting.", "RuCp(CO)* has a ring that lies on the slab, and holds its Ru by only one carbon, so it's well on the way to splitting."]}, "run_times": ["a search for a fragment's poses with the learned potential PET-MAD (120 atoms): 1,205 s on 16 vCPUs (Intel Xeon).", "a search for a step's saddles with the learned potential PET-MAD, 2 runs (120 atoms): 2,286 to 2,538 s each on 16 vCPUs (Intel Xeon).", "rev-vdW-DF2 search for a saddle and its ends in our DFT code, with the learned potential PET-MAD choosing the steps, 3 runs (120 atoms): 1,714 to 20,286 s each on 16 vCPUs (AMD EPYC, Intel Xeon).", "rev-vdW-DF2 relaxation of a slab in our DFT code (100 atoms): 60 s on 16 vCPUs (AMD EPYC).", "rev-vdW-DF2 single point on a slab in our DFT code, with a search for lower electronic states, 3 runs (100 to 120 atoms): 44 to 722 s each on 16 vCPUs (AMD EPYC).", "r²SCAN+rVV10 single point on a slab in our DFT code, with a search for lower electronic states, 2 runs (100 to 120 atoms): 226 to 618 s each on 16 vCPUs (AMD EPYC, Intel Xeon).", "optB88-vdW single point on a slab in our DFT code, with a search for lower electronic states, 2 runs (100 to 120 atoms): 54 to 141 s each on 16 vCPUs (AMD EPYC, Intel Xeon).", "RPBE single point on a slab in our DFT code, with a search for lower electronic states, 2 runs (100 to 120 atoms): 54 to 59 s each on 16 vCPUs (AMD EPYC, Intel Xeon).", "searches for saddles and their ends with a learned potential, and not DFT (120 atoms): 35 s on one shared H100.", "rev-vdW-DF2 relaxation of a held top in our DFT code, with the learned potential PET-MAD choosing the steps (120 atoms): 414 s on 16 vCPUs (Intel Xeon).", "rev-vdW-DF2 force constants of an adsorbate by finite differences in our DFT code, 4 runs (120 atoms): 1,075 to 3,286 s each on 16 vCPUs (AMD EPYC, Intel Xeon)."]}